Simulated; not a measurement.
{"formula": "C12H10N2O3", "space_group": "P-1", "property": "Bader charges", "method": {"name": "r²SCAN+rVV10, with Bader's analysis of the density", "program": "our DFT code", "known_error": "In our tests on over 100 crystals, our DFT code's and VASP's mean charges of an element differed by 0.01 e in the median, and by about 0.3 e at most, in perchlorates, where our DFT code's match a calculation with all the electrons."}, "notes": ["Sites are numbered by element in the order of the structure's list, and are given only where an element's atoms differ by 0.05 e or more.", "A Bader charge is not an oxidation state: in a salt it's usually smaller, and in an alloy it also counts how the atoms share the space.", "Our own script averages the atoms' charges, and gives any maximum of the density on a bond between two like atoms of a non-metal or metalloid to those atoms.", "The remaining notes are on the crystal's structure and ground state.", "In a crystal of molecules, the gap in r²SCAN+rVV10 was typically 35 to 45% narrower than by G₀W₀ in our tests."], "structure": {"cell": {"a": 6.994, "b": 7.575, "c": 10.848, "alpha": 84.3, "beta": 82, "gamma": 62.74}, "sites": [["C", "2i", 0.2019, 0.4769, 0.2197], ["C", "2i", 0.2002, 0.3165, 0.2931], ["C", "2i", 0.2287, 0.0551, 0.7516], ["C", "2i", 0.2314, 0.6467, 0.0144], ["C", "2i", 0.2321, 0.4696, 0.09], ["C", "2i", 0.2314, 0.1456, 0.238], ["C", "2i", 0.2491, 0.0327, 0.6241], ["C", "2i", 0.2647, 0.2978, 0.0356], ["C", "2i", 0.2648, 0.1365, 0.1091], ["C", "2i", 0.2699, 0.7401, 0.8011], ["C", "2i", 0.281, 0.8524, 0.5845], ["C", "2i", 0.2958, 0.7028, 0.6731], ["H", "2i", 0.0762, 0.7792, 0.0295], ["H", "2i", 0.1757, 0.3265, 0.3933], ["H", "2i", 0.1832, 0.6071, 0.2639], ["H", "2i", 0.2069, 0.1934, 0.7858], ["H", "2i", 0.232, 0.0194, 0.295], ["H", "2i", 0.2451, 0.1524, 0.5595], ["H", "2i", 0.2922, 0.2903, 0.9351], ["H", "2i", 0.2906, 0.0046, 0.0641], ["H", "2i", 0.302, 0.8216, 0.4869], ["H", "2i", 0.357, 0.6815, 0.0383], ["O", "2i", 0.2732, 0.5998, 0.8852], ["O", "2i", 0.2771, 0.5119, 0.5287], ["O", "2i", 0.43, 0.3626, 0.695], ["N", "2i", 0.2344, 0.9152, 0.8379], ["N", "2i", 0.3363, 0.5135, 0.6303]], "relaxed_in": "r²SCAN+rVV10", "starting_structure": "a measured one from the Crystallography Open Database"}, "values": {"mean_charges_e": {"C": 0.2, "H": 0.07, "O": -0.72, "N": -0.48}, "charges_of_unlike_sites_e": {"C1": -0.05, "C2": -0.04, "C3": 0.58, "C4": 0.44, "C5": -0.03, "C6": -0.04, "C7": 0.0, "C8": -0.03, "C9": -0.04, "C10": 1.29, "C11": 0.01, "C12": 0.3, "H1": 0.08, "H2": 0.06, "H3": 0.05, "H4": 0.09, "H5": 0.04, "H6": 0.09, "H7": 0.07, "H8": 0.07, "H9": 0.12, "H10": 0.07, "O1": -1.16, "O2": -0.51, "O3": -0.49, "N1": -1.3, "N2": 0.34}, "mean_basin_volumes_Å3": {"C": 9.9, "H": 6.3, "O": 15.1, "N": 11.0}}, "ground_state": {"method": "r²SCAN+rVV10", "program": "our DFT code", "energy_above_hull_meV_per_atom": 359, "magnetic_order": "none"}, "notes_on_the_results": {"notes": ["The remaining notes are on the crystal's structure and ground state.", "Its volume ends 8% smaller than in the measured structure from which it began. The calculation leaves out thermal and zero-point expansion."]}, "run_times": {"this_property": ["Our DFT code, r²SCAN+rVV10 single point with Bader charges (54 atoms, 80 k-points): 34 s on 16 vCPUs (AMD EPYC)."]}}